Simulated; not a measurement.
{"property": "how strain changes a point defect's energies", "host": "orthorhombic NiSi", "formula": "NiSi", "defect": "Be on a site of Ni", "symbol": "Be_Ni", "method": "Plane-wave PAW DFT, in a supercell of 96 sites with 4×4×4 k-points, Methfessel–Paxton smearing of 0.2 eV and the defect's own symmetry, at 0 K and without vibrations, dispersion or spin–orbit coupling. It started on that site and was rattled and relaxed, and no other site was searched. PBEsol relaxed the atoms to 0.005 eV/Å without strain, and to 0.01 at each strain of the series. r²SCAN and RPBE each moved the atoms again, without strain. Each method has its own lattice and elastic constants, and its cutoff's middle is 390 eV in PBEsol, 570 eV in r²SCAN and 390 eV in RPBE. Each relaxed cell was searched for lower electronic states of that symmetry. A strained one starts from the unstrained structure and magnetic order, so another form may come lower under strain. Dipoles come from the stress less the perfect supercell's, averaged over the defect's own symmetry.", "known_error": "On about 4×4×4 k-points the main method (PBEsol, or RPBE in Fe, Co and Ni) missed 63 measured volumes of solutes and vacancies in elemental metals by just over 25% of their mean size on average, with every clear sign right, which narrowly fails a mark that was set beforehand. It was worst in iron and for both vacancies that were checked, whose contractions came out about twice the measured ones. No compound was checked. The series' departures from straight lines depend on the k-mesh, and are unsure.", "definitions": "Strain and stress are positive in tension. The conventional cell's a lies along x and its b in the plane of x and y, and tensors are listed as xx, yy, zz, yz, xz and xy. The elastic dipole is minus the formation energy's slope in the strain, with the atoms' chemical potentials fixed. The relaxation volume is that energy's slope in the pressure, where 1 Å³ is 6.24 meV/GPa. It's the crystal's change of volume at a fixed number of sites. An atom's listed neighbours are only its nearest, and may leave out bonds that are over about a tenth longer. Under biaxial strain the crystal is a film on the named plane with a free face, and under uniaxial stress a bar along the named direction with free sides, both by linear elasticity.", "notes": ["In this host the slopes under biaxial strain or uniaxial stress depend on the k-mesh, and are rough. In four repeats on a finer k-mesh in this host, a slope under biaxial strain or uniaxial stress moved by 12 to 43% of its record's largest."], "host_crystal": {"space_group": "Pnma", "a_b_c_Å": {"PBEsol": [5.099, 3.359, 5.511], "r²SCAN": [5.111, 3.345, 5.568], "RPBE": [5.213, 3.378, 5.667]}, "volume_per_atom_Å3": {"PBEsol": 11.8, "r²SCAN": 11.9, "RPBE": 12.48}, "bulk_modulus_GPa": {"PBEsol": 182, "r²SCAN": 179, "RPBE": 156}, "elastic_constants_in_PBEsol_GPa": {"C11": 294, "C12": 178, "C13": 100, "C22": 244, "C23": 165, "C33": 246, "C44": 119, "C55": 142, "C66": 141}}, "structure_in_PBEsol": {"point_group_within_0.04_Å": "m", "in_words": "One Be has 6 Si at 2.30 to 2.41 Å and 1 Ni at 2.56 Å, and lies on a site of Ni, which in the perfect crystal has 6 neighbours at a mean 2.33 Å.", "nearest_atoms_Å": ["Be 0.00 0.00 0.00", "Si -1.76 0.00 -1.48", "Si -0.99 -1.68 1.32", "Si -0.99 1.68 1.32", "Si 0.80 0.00 2.25", "Si 1.59 1.73 -0.51", "Si 1.59 -1.73 -0.51", "Ni 2.45 0.00 0.71"]}, "Bader_charges_and_volumes_in_PBEsol": "Be +1.35 e and 3.1 Å³; the perfect host's Ni -0.57 e and 12.2 Å³; the perfect host's Si +0.57 e and 11.4 Å³", "elastic_dipole_eV": {"PBEsol": [0.1, 2.0, -1.5, 0.0, -0.6, 0.0], "r²SCAN": [0.0, 2.3, -1.1, 0.0, -0.6, 0.0], "RPBE": [-0.3, 1.7, -1.5, 0.0, -0.6, 0.0]}, "relaxation_volume_Å3": {"PBEsol": -0.4, "r²SCAN": 0.0, "RPBE": -0.4}, "slopes_of_the_formation_energy": {"meV_per_%_of_biaxial_strain": {"(0 0 1)": {"PBEsol": -38, "r²SCAN": -34, "RPBE": -30}}, "meV_per_%_of_strain_under_uniaxial_stress": {"[1 0 0]": {"PBEsol": 18, "r²SCAN": 19, "RPBE": 19}}}, "agreement_of_the_methods": "Each of the defect's volumes and slopes has 3 methods. Of the 2 that aren't close to zero, they agree on every sign, and their range is a median 15% of the largest size.", "series_in_PBEsol": {"hydrostatic_pressure": {"volume_change_%": [-1.5, 0.0, 1.5], "pressure_GPa": [2.82, 0.0, -2.63], "defect": {"change_in_formation_energy_meV": [-8, 0, 4], "mean_distance_from_Be_to_its_6_nearest_Si_Å": [2.358, 2.37, 2.384]}}, "biaxial_strain_on_(0 0 1)": {"strain_%": [-2.0, -1.0, 0.0, 1.0, 2.0], "stress_GPa": [-6.68, -3.2, 0.0, 2.91, 5.59], "volume_change_per_unit_strain": 0.92, "defect": {"change_in_formation_energy_meV": [35, 29, 0, -40, -75], "mean_distance_from_Be_to_its_6_nearest_Si_Å": [2.339, 2.356, 2.37, 2.384, 2.396]}}, "uniaxial_stress_along_[1 0 0]": {"strain_%": [-1.0, 0.0, 1.0], "stress_GPa": [-1.74, 0.0, 1.46], "volume_change_per_unit_strain": 0.32, "defect": {"change_in_formation_energy_meV": [-20, 0, 12], "mean_distance_from_Be_to_its_6_nearest_Si_Å": [2.367, 2.37, 2.374]}}}, "run_times": ["PBEsol relaxation, in the DFT code (96 atoms): 16 s on 32 vCPUs (AMD EPYC).", "PBEsol relaxation and search for lower states of the perfect supercell, in the DFT code (96 atoms): 40 s on 32 vCPUs (AMD EPYC).", "PBEsol relaxation and search for lower states, in the DFT code (96 atoms): 321 s on 32 vCPUs (Intel Xeon).", "PBEsol relaxations and searches for lower states under strain of the perfect supercell, in the DFT code, 3 runs (96 atoms): 86 to 167 s each on 32 vCPUs (AMD EPYC).", "PBEsol relaxations and searches for lower states under strain, in the DFT code, 3 runs (96 atoms): 481 to 879 s each on 32 vCPUs (Intel Xeon).", "r²SCAN relaxation and search for lower states of the perfect supercell, in the DFT code (96 atoms): 93 s on 32 vCPUs (AMD EPYC).", "r²SCAN relaxation and search for lower states, in the DFT code (96 atoms): 275 s on 32 vCPUs (AMD EPYC).", "RPBE relaxation and search for lower states of the perfect supercell, in the DFT code (96 atoms): 44 s on 32 vCPUs (AMD EPYC).", "RPBE relaxation and search for lower states, in the DFT code (96 atoms): 392 s on 32 vCPUs (Intel Xeon)."]}